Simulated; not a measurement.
{"formula": "MgFeAl9", "space_group": "P6_3/mmc", "property": "plasma frequency and Fermi velocity", "method": {"name": "r²SCAN", "program": "The DFT code and BoltzTraP2 26.3.1", "known_error": "In our tests on 28 metals, its plasma frequencies missed the measured ones by 13% in the median and were mostly too high, most of all in the magnets Fe and FeSn, at 1.7 and 2.6 times the measured."}, "notes": ["BoltzTraP2 interpolated the bands from 780 irreducible k-points. The sums over the Fermi surface are at 300 K, without spin–orbit coupling. The plasma frequency is Drude's, unscreened. All electrons are taken to have one mean free path λ, which isn't calculated. Correlations that make electrons heavier are left out.", "These are the figures of the magnetic order that is given, and can change much with that order.", "The remaining notes are on the crystal's structure and ground state.", "r²SCAN puts the magnetic metals Cr, Fe and Co too low in energy beside many of their compounds, so one that has been made can seem unstable, most of all where that element is among its competing phases.", "r²SCAN can give a metal moments that are too large, or that the real one lacks, and can choose the wrong order."], "values": {"plasma_frequency_eV": 3.99, "rms_fermi_velocity_1e5_m_per_s": 4.82, "resistivity_times_mean_free_path_1e-16_ohm_m2": 16.1, "lowest_plasma_frequency_eV": 2.76, "highest_plasma_frequency_eV": 4.48, "resistivity_times_mean_free_path_along_best_axis_1e-16_ohm_m2": 13.0, "resistivity_times_mean_free_path_along_worst_axis_1e-16_ohm_m2": 30.4}, "structure": {"cell": {"a": 7.409, "c": 7.943}, "sites": [["Mg", "2b", 0, 0, 0.25], ["Fe", "2c", "1/3", "2/3", 0.25], ["Al", "6h", 0.5267, 0.0534, 0.25], ["Al", "12k", 0.2061, 0.4122, 0.0293]], "relaxed_in": "r²SCAN", "starting_structure": "a guess, made by putting other elements into a known structure and scaling its cell"}, "ground_state": {"method": "r²SCAN", "program": "dft", "energy_above_hull_meV_per_atom": 90, "magnetic_order": "antiferromagnetic"}, "notes_on_the_results": {"notes": ["The plasma frequency is 4.48 eV in the ab plane and 2.76 along c, with a root mean square of 3.99. On their own k-mesh, these sums have 0.45 states per eV and atom at the Fermi level.", "The resistivity times λ is 13.0 × 10⁻¹⁶ Ω m² in the ab plane and 30.4 along c, with a harmonic mean of 16.1."]}, "run_times": {"this_property": ["r²SCAN single point with band energies, 10 runs (22 atoms, 7×7×7 k-mesh, spin-polarised): from 33 s (bands at 32 k-points) to 89 s (bands at 320 k-points) on 16 vCPUs (AMD EPYC), summing to 11 min.", "BoltzTraP2, band interpolation and Boltzmann transport, 5 runs (22 atoms): from 8 s (20 bands, 32 irreducible k-points) to 21 s (22 bands, 780 irreducible k-points) on 4 vCPUs (AMD EPYC), summing to 68 s.", "Together these used 3.0 vCPU-hours."]}}